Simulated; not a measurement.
{"formula": "La2MgRhO6", "space_group": "P-1", "property": "orbital make-up of the electronic states", "method": {"name": "r²SCAN, with Löwdin's projections of the states", "program": "our DFT code", "known_error": "In our tests on 61 crystals, our DFT code and VASP agreed within 0.05 eV on a centre and 1 point on a share nine times in ten, but another choice of orbitals often changes a share by 10 to 60% of itself, and typically moves a centre by 0.1 eV, or by 0.3 for an early metal's d and 0.7 for a metal's p."}, "notes": ["Our DFT code projects the states on free atoms' orbitals, made orthogonal by Löwdin's method, and our own script averages over energy, so counts and shares are approximate.", "A shell's centre is the mean energy of the middle 80% of its filled states, over all its element's atoms, and its marks are the means around their 10% and 90% points. Its count includes its share of the bonds, so a formally empty shell has one too.", "What a shell has below the lowest energy that is counted, as in the 2s bands of N, O and F, is left out, so its count can be short.", "Energies are from the Fermi level, and states are counted down to −12 eV. A shell may have gaps between its marks, so its centre is a mean and needn't be a level. Weight in a distant band can pull a mark far out, and the centre too.", "Densities of states are of both spins, and are converged to about 5%, except beside narrow peaks and in dips. Those at the Fermi level are averaged over about 0.1 eV, so beside a steep edge they take in its tail.", "The rest of the states lies in shells that aren't named, such as most elements' outer s, or in no orbital, as between the atoms. Most metals' empty p shells aren't projected on, so their neighbours' counts and shares take in part of that weight.", "The d shell of La is wide enough to take in part of the neighbours' states, so its weight in the filled states and at the Fermi level can be too high.", "The f shell of La is empty in the free atom, so its count is mixed in from other states, and its weight in the filled states and at the Fermi level depends much on the projection.", "The remaining notes are on the crystal's structure and ground state.", "Without a U, r²SCAN can turn an insulating oxide or halide with moments into a metal.", "r²SCAN can give a metal moments that are too large, or that the real one lacks, and can choose the wrong order."], "caution": "The crystal's structure or ground state is in some doubt; see the notes after the results.", "structure": {"cell": {"a": 5.495, "b": 5.516, "c": 5.531, "alpha": 60.91, "beta": 61.45, "gamma": 61.6}, "sites": [["La", "2i", 0.2456, 0.2501, 0.2559], ["Mg", "1a", 0, 0, 0], ["Rh", "1h", 0.5, 0.5, 0.5], ["O", "2i", 0.1866, 0.3204, 0.7232], ["O", "2i", 0.2313, 0.8148, 0.6813], ["O", "2i", 0.3337, 0.7468, 0.1733]], "relaxed_in": "r²SCAN", "starting_structure": "a calculated one from the Alexandria database"}, "values": {"filled_shells": {"La 5d": {"electrons_per_atom": 1.2, "centre_eV": -3.64, "lower_mark_eV": -5.6, "upper_mark_eV": -1.4}, "La 4f": {"electrons_per_atom": 0.2, "centre_eV": -2.75, "lower_mark_eV": -4.9, "upper_mark_eV": -1.0}, "Rh 4d": {"electrons_per_atom": 6.9, "centre_eV": -3.46, "lower_mark_eV": -5.9, "upper_mark_eV": -0.3}, "O 2p": {"electrons_per_atom": 4.9, "centre_eV": -3.26, "lower_mark_eV": -5.6, "upper_mark_eV": -1.4}}, "states_at_the_fermi_level_per_eV_per_atom": 0.29, "mean_states_per_eV_per_atom_in_ranges_from_the_fermi_level": {"−1.5 to 0 eV": 0.34, "−0.3 to 0 eV": 0.4, "0 to 0.3 eV": 0.32, "0 to 1.5 eV": 0.067}, "shares_at_the_fermi_level_percent": {"Rh 4d": 55, "O 2p": 39, "La 5d": 4, "La 4f": 1, "the rest": 2}, "states_at_the_fermi_level_per_eV_per_atom_of_its_element": {"La 5d": 0.052, "La 4f": 0.017, "Rh 4d": 1.59, "O 2p": 0.19}}, "ground_state": {"method": "r²SCAN", "program": "our DFT code", "energy_above_hull_meV_per_atom": 9, "magnetic_order": "ferromagnetic"}, "notes_on_the_results": {"notes": ["Within 1.5 eV of the Fermi level the density of states, per eV and atom and averaged over about 0.1 eV, is highest (0.73) at −0.40 eV. It stays above half of that from −0.78 to −0.12 eV. Within 1.5 eV of the Fermi level it is lowest (0.000) at +1.35 eV.", "The remaining notes are on the crystal's structure and ground state.", "The crystal's relaxation began in space group R-3 with 10 atoms in the primitive cell, and didn't keep that symmetry.", "The crystal lies 9 meV per atom above another structure of this formula, a measured one (COD 1521886) in space group P2_1/c.", "The ground state leaves out spin–orbit coupling, which is strong on Rh, and can change or remove the moments, and with them the order and any gap."]}, "run_times": {"this_property": ["Our DFT code, r²SCAN single point with density of states (20 atoms, 245 k-points, 1,296-point k-mesh for the density of states, spin-polarised): 20 min on 16 vCPUs (AMD EPYC)."]}}